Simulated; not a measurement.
{"material": "Fm-3m PtSn₂(111) on R-3m LiPb(11-20)", "family": "joints between two conductors", "design": {"substrate": "LiPb", "film": "PtSn2", "fit": 1}, "method": "One abrupt interface between two stoichiometric slabs in vacuum, at 0 K, with the film strained to the substrate. Indices are on the axes of each space group's standard setting. Each crystal was relaxed beforehand in r²SCAN+rVV10 in VASP. The learned potential PET-MAD ranked its faces and endings, and with D3 chose the arrangement, and but for magnetic metals and some other magnets set the film's thinning and inner displacements and each slab's far face, which DFT holds as they are. r²SCAN+rVV10 in our DFT code (PAW, 480 eV, dipole correction) relaxed up to 6 Å on each side of the interface, and the same atoms of each slab alone, for up to three pairs of endings. The values are those of the pair with the highest work of separation less the cost of its two cuts, which is the potential's less what the bare slabs gain in DFT.", "check_against_measurements": {"summary": "The works were compared with published values for 30 pairs. The 6 pairs of solid elements, whose values rest on estimated surface energies, were 0.27 J/m² off (root mean square), but the 24 of a metal on a carbide, nitride or boride, mostly measured as liquid drops and then raised by 28% (the median by which the solid metals' calculated surface energies exceed their liquids' measured surface tensions), were 1.3 J/m² too high on average, and their differences hardly beat predicting none (1.15 against 1.26 J/m²). The work functions of 41 faces, nearly all of elements, were 0.31 eV off, and 0.11 eV too low on average. Works between other compounds, and the distance, are unchecked. About a fifth of the library was added after this comparison: most of its magnets, ordered alloys and semimetals, every crystal of over 24 atoms, and those with Pr, Nd or a noble gas.", "properties": {"work of separation": {"bar": "missed, with an error in a change of 1.18 J/m², against a bar of 0.45 and 1.44 for predicting no change", "least_change_taken_as_resolved": "1.45 J/m²"}, "contact potential": {"bar": "missed, with an error in a change of 0.41 eV, against a bar of 0.30 and 0.82 for predicting no change", "least_change_taken_as_resolved": "0.45 eV"}}}, "warnings": ["Nothing tests how far the two crystals would react in time, or whether this interface could be grown. Other faces, endings or oxygen contents can give very different values."], "substrate": {"formula": "LiPb", "space_group": "R-3m", "lattice_lengths_A": [4.973, 4.973, 6.115], "face": "(11-20)", "cells_in_the_ending": 1, "outer_planes_before_relaxing": "LiPb, LiPb at 2.5 Å", "on_the_relaxed_bare_face": "each element's outermost atom lies at a depth of 0.0 Å for Li and 0.1 Å for Pb", "bare_work_function_eV": 3.77}, "film": {"formula": "PtSn2", "space_group": "Fm-3m", "lattice_lengths_A": [6.455, 6.455, 6.455], "face": "(111)", "cells_in_the_ending": 1, "outer_planes_before_relaxing": "Sn, Pt at 0.9 Å, Sn at 1.9 Å", "on_the_relaxed_bare_face": "each element's outermost atom lies at a depth of 0.0 Å for Sn and 1.1 Å for Pt", "note": "The lattice lengths are the unstrained crystal's, and the bare levels the strained film's.", "bare_work_function_eV": 4.31}, "fit": "8 cells of PtSn₂(111) on 8 of LiPb(11-20), with [12-3] along [2-20-5], in 140.5 Å² and 176 atoms; the film is strained by +1.2% and −3.8% in the plane and +1.9% along its normal", "values": {"work_of_separation_J_per_m2": 0.97, "shortest_distance_across_A": 2.77, "contact_potential_eV": 0.54}, "standard_errors": {}, "definitions": {"work_of_separation_J_per_m2": "The energy to part the interface into two relaxed slabs, with the film still strained.", "shortest_distance_across_A": "The shortest distance between an atom of the substrate and one of the film.", "contact_potential_eV": "The film's work function less the substrate's, on the bare faces that join."}, "search": ["the learned potential PET-MAD, with D3's dispersion, relaxed 32 placings, and has a work of separation of 1.11 J/m² for this one", "LiPb ends, before relaxing and in one cell of its face, in LiPb, LiPb at 2.5 Å", "PtSn₂ ends, before relaxing and in one cell of its face, in Sn, Pt at 0.9 Å, Sn at 1.9 Å"], "other_endings": [], "bonding": "shortest distance across 2.77 Å (Sn–Li, the film's atom first); contacts within 1.17 times their covalent radii and 0.7 Å of both atoms' shortest: Sn–Li 7.8 per nm² at 2.77–3.10 Å, Pt–Li 2.1 per nm² at 2.80–2.84 Å, Sn–Pb 5.7 per nm² at 2.98–3.24 Å", "structure": {"cell_A": [[-10.582, -4.986, 0.0], [7.004, -9.973, 0.0], [0.0, 0.0, 40.32]], "symbols": "Li Pb Li Pb Li Pb Li Pb Li Pb Li Pb Li Pb Li Pb Li Pb Li Pb Li Pb Li Pb Li Pb Li Pb Li Pb Li Pb Li Pb Li Pb Li Pb Li Pb Li Pb Li Pb Li Pb Li Pb Li Pb Li Pb Li Pb Li Pb Li Pb Li Pb Li Pb Li Pb Li Pb Li Pb Li Pb Li Pb Li Pb Li Pb Li Pb Li Pb Sn Pt Sn Sn Pt Sn Sn Pt Sn Sn Pt Sn Sn Pt Sn Sn Pt Sn Sn Pt Sn Sn Pt Sn Sn Pt Sn Sn Pt Sn Sn Pt Sn Sn Pt Sn Sn Pt Sn Sn Pt Sn Sn Pt Sn Sn Pt Sn Sn Pt Sn Sn Pt Sn Sn Pt Sn Sn Pt Sn Sn Pt Sn Sn Pt Sn Sn Pt Sn Sn Pt Sn Sn Pt Sn Sn Pt Sn Sn Pt Sn Sn Pt Sn Sn Pt Sn Sn Pt Sn Sn Pt Sn Sn Pt Sn", "substrate_atoms": 80, "positions_from_the_learned_potential_A": [[-7.07, -4.98, 7.23], [1.7, -12.45, 7.23], [-0.05, -12.45, 9.76], [-5.31, -4.97, 9.68], [-7.06, -4.99, 12.2], [-5.29, -2.49, 12.2], [-0.13, -12.43, 14.69], [-5.33, -4.93, 14.77], [-7.17, -4.82, 17.38], [-5.14, -2.47, 16.99], [-3.57, -9.96, 7.23], [-1.8, -7.47, 7.23], [-3.55, -7.47, 9.76], [-1.8, -9.96, 9.68], [-3.56, -9.97, 12.2], [-1.79, -7.48, 12.2], [-3.55, -7.44, 14.58], [-1.83, -9.95, 14.98], [-3.48, -9.26, 18.02], [-1.69, -7.37, 16.87], [-3.55, -4.98, 7.23], [-1.78, -2.48, 7.23], [-3.53, -2.48, 9.76], [-1.79, -4.97, 9.68], [-3.54, -4.99, 12.2], [-1.77, -2.49, 12.2], [-3.49, -2.38, 14.54], [-1.77, -4.86, 14.76], [-3.92, -5.08, 17.88], [-1.8, -2.58, 17.1], [-0.04, -9.96, 7.23], [1.72, -7.47, 7.23], [-0.03, -7.47, 9.76], [1.72, -9.96, 9.68], [-0.04, -9.97, 12.2], [1.73, -7.48, 12.2], [-0.03, -7.5, 14.52], [1.61, -9.98, 14.73], [0.48, -9.95, 18.01], [1.69, -7.37, 17.14], [-0.03, -4.98, 7.23], [1.74, -2.48, 7.23], [-0.01, -2.48, 9.76], [1.74, -4.97, 9.68], [-0.02, -4.99, 12.2], [-8.83, -7.48, 12.2], [0.07, -2.44, 14.68], [1.63, -5.06, 14.71], [-0.35, -5.11, 18.08], [-8.74, -7.58, 17.61], [-3.58, -14.95, 7.23], [-1.82, -12.45, 7.23], [-3.57, -12.45, 9.76], [-8.83, -4.97, 9.68], [-10.58, -4.99, 12.2], [-1.81, -12.47, 12.2], [-3.47, -12.5, 14.7], [-8.75, -5.0, 14.64], [6.96, -9.98, 16.93], [-2.13, -12.35, 17.61], [3.48, -9.96, 7.23], [5.24, -7.47, 7.23], [3.49, -7.47, 9.76], [5.24, -9.96, 9.68], [3.48, -9.97, 12.2], [-5.33, -12.47, 12.2], [3.44, -7.48, 14.65], [5.26, -9.88, 14.52], [3.58, -10.05, 16.9], [5.12, -7.54, 17.23], [-7.09, -9.96, 7.23], [-5.32, -7.47, 7.23], [-7.07, -7.47, 9.76], [-5.33, -9.96, 9.68], [-7.08, -9.97, 12.2], [-5.31, -7.48, 12.2], [-7.19, -7.62, 14.6], [-5.23, -10.08, 14.68], [-7.02, -10.02, 17.05], [-5.48, -7.43, 16.84], [0.12, -3.15, 33.09], [-0.46, -5.66, 31.95], [2.07, -5.07, 31.13], [-0.48, -5.63, 29.23], [2.03, -5.03, 28.28], [0.15, -3.18, 27.3], [2.02, -5.01, 25.45], [0.14, -3.15, 24.49], [-0.44, -5.66, 23.54], [0.13, -3.1, 21.64], [-0.45, -5.62, 20.79], [2.06, -5.12, 19.66], [5.82, -8.76, 33.09], [-1.76, -1.3, 31.95], [-9.82, -5.69, 31.13], [-1.78, -1.27, 29.23], [-9.85, -5.65, 28.28], [5.85, -8.79, 27.3], [-9.87, -5.63, 25.45], [5.84, -8.76, 24.49], [-1.75, -1.31, 23.55], [5.78, -8.73, 21.66], [-1.78, -1.26, 20.81], [-9.92, -5.57, 19.67], [-6.07, -9.39, 33.09], [3.94, -6.91, 31.95], [-4.12, -11.3, 31.13], [3.92, -6.88, 29.23], [-4.15, -11.26, 28.28], [-6.03, -9.41, 27.3], [-4.17, -11.24, 25.45], [-6.06, -9.38, 24.5], [3.94, -6.91, 23.57], [-6.13, -9.35, 21.67], [3.91, -6.9, 20.83], [-4.2, -11.27, 19.79], [-7.37, -5.02, 33.09], [-7.95, -7.53, 31.95], [-5.42, -6.94, 31.13], [-7.97, -7.5, 29.23], [-5.45, -6.9, 28.28], [-7.34, -5.05, 27.3], [-5.47, -6.88, 25.45], [-7.36, -5.02, 24.47], [-7.94, -7.52, 23.52], [-7.39, -4.98, 21.61], [-7.97, -7.49, 20.74], [-5.46, -6.92, 19.75], [-1.67, -10.63, 33.09], [-2.25, -13.14, 31.95], [0.28, -12.55, 31.13], [-2.27, -13.11, 29.23], [0.25, -12.51, 28.28], [-1.64, -10.66, 27.3], [0.23, -12.48, 25.45], [-1.66, -10.64, 24.5], [-2.23, -13.14, 23.53], [-1.7, -10.58, 21.67], [-2.26, -13.08, 20.76], [0.31, -12.49, 19.68], [-2.97, -6.27, 33.09], [-3.55, -8.78, 31.95], [-1.02, -8.19, 31.13], [-3.57, -8.75, 29.23], [-1.06, -8.14, 28.28], [-2.94, -6.3, 27.3], [-1.08, -8.12, 25.45], [-2.96, -6.27, 24.5], [-3.55, -8.79, 23.55], [-2.98, -6.24, 21.67], [-3.6, -8.76, 20.8], [-1.1, -8.1, 19.73], [2.73, -11.88, 33.09], [-4.86, -4.41, 31.95], [-2.33, -3.82, 31.13], [-4.87, -4.39, 29.23], [-2.36, -3.78, 28.28], [2.76, -11.9, 27.3], [-2.38, -3.76, 25.45], [2.74, -11.88, 24.48], [-4.84, -4.41, 23.5], [2.7, -11.81, 21.63], [-4.85, -4.39, 20.7], [-2.32, -3.74, 19.8], [1.42, -7.52, 33.09], [0.84, -10.02, 31.95], [3.37, -9.43, 31.13], [0.83, -10.0, 29.23], [3.34, -9.39, 28.28], [1.46, -7.54, 27.3], [3.32, -9.37, 25.45], [1.43, -7.52, 24.5], [0.85, -10.03, 23.53], [1.4, -7.5, 21.66], [0.8, -9.98, 20.74], [3.32, -9.35, 19.62]], "relaxed_positions_A": [[-7.07, -4.98, 7.23], [1.7, -12.45, 7.23], [-0.05, -12.45, 9.76], [-5.31, -4.97, 9.68], [-7.06, -4.99, 12.2], [-5.29, -2.49, 12.2], [-0.12, -12.45, 14.69], [-5.32, -4.93, 14.83], [-7.19, -4.87, 17.39], [-5.11, -2.47, 17.04], [-3.57, -9.96, 7.23], [-1.8, -7.47, 7.23], [-3.55, -7.47, 9.76], [-1.8, -9.96, 9.68], [-3.56, -9.97, 12.2], [-1.79, -7.48, 12.2], [-3.52, -7.45, 14.54], [-1.8, -9.97, 15.07], [-3.46, -9.24, 18.08], [-1.73, -7.36, 16.88], [-3.55, -4.98, 7.23], [-1.78, -2.48, 7.23], [-3.53, -2.48, 9.76], [-1.79, -4.97, 9.68], [-3.54, -4.99, 12.2], [-1.77, -2.49, 12.2], [-3.49, -2.37, 14.56], [-1.74, -4.86, 14.82], [-3.9, -5.09, 17.83], [-1.7, -2.49, 17.15], [-0.04, -9.96, 7.23], [1.72, -7.47, 7.23], [-0.03, -7.47, 9.76], [1.72, -9.96, 9.68], [-0.04, -9.97, 12.2], [1.73, -7.48, 12.2], [-0.05, -7.49, 14.52], [1.59, -9.98, 14.82], [0.41, -9.99, 18.01], [1.69, -7.45, 17.12], [-0.03, -4.98, 7.23], [1.74, -2.48, 7.23], [-0.01, -2.48, 9.76], [1.74, -4.97, 9.68], [-0.02, -4.99, 12.2], [-8.83, -7.48, 12.2], [0.07, -2.44, 14.65], [1.62, -5.04, 14.8], [-0.3, -5.09, 18.04], [-8.8, -7.59, 17.49], [-3.58, -14.95, 7.23], [-1.82, -12.45, 7.23], [-3.57, -12.45, 9.76], [-8.83, -4.97, 9.68], [-10.58, -4.99, 12.2], [-1.81, -12.47, 12.2], [-3.48, -12.47, 14.68], [-8.76, -4.99, 14.73], [6.97, -9.93, 17.01], [-2.11, -12.35, 17.55], [3.48, -9.96, 7.23], [5.24, -7.47, 7.23], [3.49, -7.47, 9.76], [5.24, -9.96, 9.68], [3.48, -9.97, 12.2], [-5.33, -12.47, 12.2], [3.4, -7.48, 14.62], [5.28, -9.88, 14.6], [3.59, -10.04, 16.96], [5.11, -7.5, 17.14], [-7.09, -9.96, 7.23], [-5.32, -7.47, 7.23], [-7.07, -7.47, 9.76], [-5.33, -9.96, 9.68], [-7.08, -9.97, 12.2], [-5.31, -7.48, 12.2], [-7.2, -7.6, 14.6], [-5.27, -10.05, 14.73], [-7.06, -10.02, 17.11], [-5.42, -7.46, 16.84], [0.11, -3.15, 33.12], [-0.47, -5.66, 31.98], [2.06, -5.07, 31.17], [-0.48, -5.63, 29.26], [2.03, -5.02, 28.31], [0.15, -3.17, 27.33], [2.01, -5.0, 25.48], [0.13, -3.15, 24.51], [-0.45, -5.66, 23.57], [0.14, -3.12, 21.68], [-0.44, -5.64, 20.82], [2.05, -5.1, 19.71], [5.81, -8.76, 33.12], [-1.77, -1.29, 31.98], [-9.82, -5.69, 31.17], [-1.79, -1.27, 29.26], [-9.86, -5.65, 28.31], [5.85, -8.78, 27.33], [-9.88, -5.62, 25.48], [5.83, -8.76, 24.52], [-1.76, -1.3, 23.56], [5.79, -8.73, 21.68], [-1.76, -1.28, 20.84], [-9.87, -5.64, 19.74], [-6.07, -9.38, 33.12], [3.93, -6.9, 31.98], [-4.12, -11.3, 31.17], [3.91, -6.88, 29.26], [-4.16, -11.26, 28.31], [-6.04, -9.41, 27.33], [-4.18, -11.23, 25.48], [-6.07, -9.38, 24.54], [3.94, -6.91, 23.58], [-6.11, -9.35, 21.69], [3.92, -6.9, 20.86], [-4.19, -11.3, 19.79], [-7.38, -5.02, 33.12], [-7.96, -7.53, 31.98], [-5.43, -6.94, 31.17], [-7.97, -7.5, 29.26], [-5.46, -6.89, 28.31], [-7.34, -5.04, 27.33], [-5.48, -6.87, 25.48], [-7.36, -5.02, 24.5], [-7.94, -7.52, 23.55], [-7.38, -4.97, 21.64], [-7.96, -7.5, 20.79], [-5.45, -6.95, 19.77], [-1.68, -10.63, 33.12], [-2.26, -13.14, 31.98], [0.27, -12.55, 31.17], [-2.27, -13.11, 29.26], [0.24, -12.5, 28.31], [-1.64, -10.65, 27.33], [0.22, -12.48, 25.48], [-1.66, -10.64, 24.53], [-2.24, -13.14, 23.54], [-1.69, -10.59, 21.69], [-2.26, -13.11, 20.8], [0.3, -12.51, 19.7], [-2.98, -6.27, 33.12], [-3.56, -8.77, 31.98], [-1.03, -8.18, 31.17], [-3.58, -8.75, 29.26], [-1.07, -8.14, 28.31], [-2.95, -6.29, 27.33], [-1.08, -8.12, 25.48], [-2.97, -6.27, 24.53], [-3.56, -8.78, 23.57], [-2.97, -6.25, 21.69], [-3.59, -8.77, 20.83], [-1.1, -8.11, 19.76], [2.72, -11.88, 33.12], [-4.86, -4.41, 31.98], [-2.33, -3.82, 31.17], [-4.88, -4.38, 29.26], [-2.37, -3.78, 28.31], [2.75, -11.9, 27.33], [-2.39, -3.76, 25.48], [2.73, -11.88, 24.5], [-4.85, -4.41, 23.52], [2.71, -11.83, 21.64], [-4.85, -4.41, 20.74], [-2.31, -3.78, 19.82], [1.42, -7.51, 33.12], [0.84, -10.02, 31.98], [3.37, -9.43, 31.17], [0.82, -9.99, 29.26], [3.33, -9.39, 28.31], [1.45, -7.54, 27.33], [3.31, -9.36, 25.48], [1.43, -7.52, 24.53], [0.84, -10.03, 23.54], [1.41, -7.51, 21.68], [0.81, -10.01, 20.78], [3.32, -9.35, 19.68]], "largest_force_eV_per_A": 0.022}, "run_times": ["structure search with the learned potential PET-MAD and D3 (176 atoms): 143 s on 16 vCPUs (AMD EPYC).", "r²SCAN+rVV10 relaxation of a slab in our DFT code, 3 runs (80 to 176 atoms): 102 to 687 s each on 16 vCPUs (Intel Xeon).", "r²SCAN+rVV10 single point of a slab in our DFT code (176 atoms): 528 s on 60 vCPUs (Intel Xeon).", "r²SCAN+rVV10 single point of a slab in our DFT code, 2 runs (80 to 96 atoms): 101 to 316 s each on 16 vCPUs (Intel Xeon)."]}